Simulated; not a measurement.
{"material": "amorphous Sn₄₉In₃₄Mg₁₇ oxide", "family": "amorphous oxide semiconductors", "design": {"base": "Sn", "second": "In", "second_percent": 34, "third": "Mg", "third_percent": 17, "fourth": null, "fourth_percent": 0}, "nominal_atomic_percent": {"In": 12.78, "Mg": 6.39, "O": 62.41, "Sn": 18.42}, "method": "One cell of this glass, which learned potentials quenched from the melt and DFT then relaxed. One cell's values scatter about the glass's. Springs kept the hot anions from pairing. So fast a quench leaves more disorder than a real glass has, and the composition may really crystallise or unmix. VASP then calculated the cells in r²SCAN+rVV10 at one k-point, without spin. A cell counts as relaxed if no force is over 0.15 eV/Å. A learned potential proposes how the ions follow a strain or a field, and directions in which it slides are pinned. That can leave one cell's modulus a fifth too high. The moduli are Voigt's averages, an upper bound. Neighbours are counted within 1.32 times the cation's usual distance to its three nearest anions, and their means are over the cations. The mean bond length averages each kind of bond's median. The formation energy is from the elements' crystals and molecules, whose runs had their own cutoff and k-meshes, with no correction. The electrons' responses are plain r²SCAN's. ε∞ is from our DFT code, by perturbation theory on a 3×3×3 mesh, with the cells as VASP had relaxed them. The ions' part of κ is VASP's, with Born charges from a finite field at one k-point. The spectrum is VASP's, of independent electrons on a 3×3×3 mesh, with the empty bands raised by HSE06's shift. Tauc's line is fitted where α is 30,000 to 200,000 per cm, and no gap is given where it ends well below the cells' lowest transitions. The index is at 633 nm, from our DFT code's ε∞, with that spectrum's dispersion.", "check_against_measurements": {"summary": "Against measurements on dense films and bulk glasses of oxides and oxynitrides, this method's mean error, and its root-mean-square error in a change, were: density 1% low and 5% (45 cases); Young's modulus 18% low and 21% (29 cases); index 1% high and 3% (34 cases); dielectric constant κ 3% low and 37% (76 cases); Tauc gap 13% low and 23% (31 cases, and 1 with no value). Over amorphous materials of all sorts, they were 1% high and 2% for 50 bond lengths, and 1% high and 13% for 53 coordination numbers. No formation energy or thermal conductivity was compared. Those cases had ε∞ from VASP's finite field at one k-point, so the index and κ with our DFT code's ε∞ haven't been compared with measurements.", "properties": {"density": {"bar": "met", "least_change_taken_as_resolved": "12%"}, "Young's modulus": {"bar": "missed, with an error in a change of 21% (23% among films), against a bar of 11% and 64% for predicting no change", "least_change_taken_as_resolved": "26%"}, "refractive index": {"bar": "missed, with an error in a change of 4.1% among films, against a bar of 3.5% and 19% for predicting no change", "least_change_taken_as_resolved": "7%"}, "dielectric constant κ": {"bar": "missed, with an error in a change of 37% (45% among films), against a bar of 15% and 90% for predicting no change", "least_change_taken_as_resolved": "57%"}, "mean bond length": {"bar": "missed, with an error in a change of 2.7% among films, against a bar of 2% and 22% for predicting no change", "least_change_taken_as_resolved": "4%"}, "mean coordination number": {"bar": "missed, with an error in a change of 13% (15% among films), against a bar of 10% and 69% for predicting no change", "least_change_taken_as_resolved": "17%"}}}, "atoms_in_the_cell": {"In": 14, "Mg": 7, "O": 64, "Sn": 18}, "density_g_per_cm3": 6.304, "youngs_modulus_gpa": 121.136, "mean_coordination": 5.641, "mean_bond_length_angstrom": 2.093, "formation_energy_ev_per_atom": -1.946, "static_dielectric_constant": 14.542, "refractive_index": 2.093, "bulk_modulus_gpa": 112.358, "shear_modulus_gpa": 45.874, "electronic_dielectric_constant": 4.166, "hse06_gap_between_levels_at_gamma_ev": 2.363, "failures": [], "structure_from_the_learned_potential": {"cubic_cell_side_angstrom": 10.927, "positions_angstrom": {"In": [[10.911, 7.344, 3.068], [6.973, 8.002, 6.65], [8.57, 9.924, 3.811], [1.983, 5.606, 7.723], [8.282, 7.601, 0.842], [1.539, 2.972, 4.87], [0.994, 2.57, 9.825], [3.84, 0.36, 10.248], [6.634, 2.016, 1.901], [6.821, 5.405, 3.448], [3.638, 4.358, 10.297], [5.597, 8.444, 3.735], [1.234, 9.756, 10.009], [9.717, 0.76, 1.345]], "Mg": [[8.861, 2.895, 9.743], [6.989, 1.271, 6.753], [6.24, 2.111, 9.722], [4.244, 0.158, 4.308], [4.945, 5.756, 5.953], [3.082, 9.01, 1.656], [8.662, 2.933, 4.168]], "O": [[10.005, 10.047, 5.587], [2.221, 5.175, 0.773], [4.564, 1.881, 2.864], [7.677, 5.695, 1.584], [6.753, 3.271, 3.56], [5.9, 4.027, 6.195], [5.519, 4.135, 9.379], [10.684, 3.648, 4.024], [2.317, 3.51, 2.936], [3.382, 6.229, 9.245], [2.526, 3.528, 8.534], [2.055, 0.816, 9.04], [5.67, 0.813, 0.289], [6.229, 6.915, 10.4], [10.333, 2.127, 8.488], [10.388, 7.199, 5.147], [4.705, 10.009, 2.597], [10.376, 3.503, 10.878], [2.503, 10.785, 0.865], [6.233, 6.823, 4.873], [7.055, 9.386, 5.073], [0.908, 4.53, 6.261], [3.071, 2.433, 0.091], [8.997, 5.079, 7.11], [7.116, 3.146, 0.255], [10.389, 10.18, 0.023], [4.012, 9.073, 5.054], [3.778, 7.325, 2.87], [7.446, 2.611, 8.229], [5.616, 1.167, 5.356], [1.633, 8.093, 0.451], [4.569, 9.191, 10.843], [6.106, 6.308, 7.568], [3.246, 0.254, 6.382], [0.685, 1.239, 5.847], [3.229, 6.749, 6.307], [9.295, 8.381, 2.522], [8.162, 5.005, 9.51], [3.354, 2.979, 5.881], [2.346, 0.794, 3.786], [5.261, 8.817, 7.76], [8.232, 10.892, 7.728], [0.684, 1.913, 1.517], [1.642, 6.095, 3.728], [8.793, 7.883, 7.689], [0.536, 5.228, 9.362], [10.269, 0.064, 3.238], [10.645, 5.716, 1.724], [8.514, 1.088, 10.503], [2.858, 8.98, 8.848], [0.392, 7.065, 7.796], [8.618, 1.75, 5.677], [7.606, 9.281, 10.575], [8.595, 4.951, 4.355], [8.983, 2.533, 2.268], [4.81, 4.818, 1.181], [7.558, 0.095, 2.223], [4.58, 4.873, 4.054], [1.493, 8.921, 3.361], [10.684, 9.993, 8.291], [6.675, 8.267, 2.008], [4.837, 1.266, 8.594], [9.88, 7.227, 10.407], [1.547, 9.03, 5.978]], "Sn": [[4.716, 7.726, 9.409], [10.163, 5.214, 5.454], [6.965, 4.497, 7.815], [10.617, 3.671, 1.936], [5.075, 2.936, 4.669], [10.549, 8.55, 6.786], [6.553, 5.034, 0.057], [9.647, 6.176, 8.692], [2.668, 1.689, 1.954], [0.771, 6.357, 0.074], [6.168, 9.934, 1.052], [0.846, 10.595, 4.486], [9.914, 0.961, 6.94], [3.231, 1.835, 7.568], [2.585, 7.647, 4.592], [3.287, 5.291, 2.522], [8.935, 10.344, 9.523], [3.424, 9.339, 6.992]]}}, "structure_relaxed_by_dft": {"cubic_cell_side_angstrom": 10.916, "positions_angstrom": {"In": [[10.899, 7.355, 3.06], [6.966, 8.005, 6.645], [8.562, 9.938, 3.82], [1.984, 5.596, 7.713], [8.273, 7.594, 0.848], [1.538, 2.974, 4.864], [0.996, 2.575, 9.82], [3.835, 0.36, 10.226], [6.63, 2.019, 1.888], [6.808, 5.404, 3.445], [3.64, 4.355, 10.28], [5.591, 8.436, 3.734], [1.228, 9.744, 10.008], [9.71, 0.744, 1.341]], "Mg": [[8.852, 2.892, 9.745], [6.981, 1.264, 6.745], [6.232, 2.106, 9.702], [4.245, 0.159, 4.303], [4.942, 5.753, 5.953], [3.069, 8.997, 1.658], [8.653, 2.926, 4.162]], "O": [[9.993, 10.038, 5.588], [2.231, 5.18, 0.768], [4.56, 1.878, 2.86], [7.681, 5.686, 1.584], [6.749, 3.268, 3.553], [5.902, 4.026, 6.183], [5.519, 4.128, 9.368], [10.668, 3.631, 4.017], [2.31, 3.51, 2.926], [3.381, 6.223, 9.233], [2.525, 3.525, 8.516], [2.044, 0.809, 9.023], [5.662, 0.818, 0.282], [6.206, 6.908, 10.408], [10.327, 2.125, 8.488], [10.368, 7.202, 5.143], [4.69, 9.996, 2.59], [10.365, 3.521, 10.867], [2.494, 10.771, 0.857], [6.229, 6.82, 4.874], [7.042, 9.389, 5.068], [0.912, 4.533, 6.248], [3.067, 2.433, 0.084], [9.002, 5.066, 7.1], [7.128, 3.141, 0.24], [10.369, 10.14, 0.031], [4.007, 9.059, 5.047], [3.772, 7.313, 2.859], [7.448, 2.605, 8.22], [5.61, 1.165, 5.355], [1.63, 8.08, 0.455], [4.566, 9.188, 10.823], [6.099, 6.311, 7.566], [3.238, 0.243, 6.371], [0.694, 1.243, 5.859], [3.228, 6.753, 6.308], [9.276, 8.389, 2.529], [8.155, 5.009, 9.501], [3.355, 2.975, 5.871], [2.345, 0.797, 3.783], [5.256, 8.82, 7.752], [8.215, 10.866, 7.718], [0.684, 1.911, 1.498], [1.632, 6.085, 3.731], [8.784, 7.875, 7.692], [0.538, 5.215, 9.352], [10.271, 0.078, 3.242], [10.641, 5.713, 1.733], [8.513, 1.079, 10.489], [2.845, 8.963, 8.84], [0.401, 7.059, 7.789], [8.611, 1.735, 5.666], [7.587, 9.263, 10.56], [8.582, 4.949, 4.347], [8.967, 2.523, 2.26], [4.816, 4.801, 1.192], [7.546, 0.092, 2.222], [4.567, 4.874, 4.061], [1.492, 8.921, 3.355], [10.677, 9.984, 8.28], [6.658, 8.248, 2.005], [4.828, 1.27, 8.57], [9.873, 7.22, 10.4], [1.54, 9.018, 5.974]], "Sn": [[4.714, 7.718, 9.395], [10.156, 5.214, 5.437], [6.967, 4.497, 7.802], [10.601, 3.663, 1.934], [5.072, 2.935, 4.66], [10.535, 8.539, 6.786], [6.554, 5.028, 0.059], [9.644, 6.165, 8.686], [2.667, 1.685, 1.948], [0.765, 6.345, 0.079], [6.155, 9.923, 1.05], [0.852, 10.586, 4.496], [9.904, 0.951, 6.942], [3.212, 1.826, 7.548], [2.58, 7.638, 4.582], [3.285, 5.285, 2.523], [8.921, 10.317, 9.512], [3.412, 9.319, 6.984]]}}, "run_times": ["r²SCAN response to a field in our DFT code, 4 runs (96 to 103 atoms): 28 to 29 s each on one H100."]}